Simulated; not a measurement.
{"formula": "ScCoCu", "space_group": "Imma", "property": "relaxed structure and formation energy", "method": {"name": "r²SCAN", "program": "dft", "known_error": "On magnetic metals in our tests, it missed measured formation enthalpies by 0.08 eV per atom and volumes by 2% on average. Its competing phases and elements may have used any of our builds. Put on one zero, their energies agreed within 0.13 meV per atom in nine of ten, but about one magnetic run in fifty ended in another state."}, "notes": ["A learned potential took the relaxation's first steps, and DFT finished it. No distortion of lower symmetry was looked for, except any that an order of spins or orbitals brings, so the crystal may be unstable against one.", "The hull is built from a list of measured and predicted phases of these elements, in the same method. Most of those were relaxed by a learned potential and then loosely by DFT, which in a few left the potential's cell as it was.", "In our tests the cohesive energies of 22 transition metals missed by 0.4 eV per atom on average, and a compound carries its elements' errors in proportion.", "The states at the Fermi level are averaged over about 0.1 eV.", "The formation energy is relative to hcp Sc (ferromagnetic in r²SCAN, unlike the real metal; the moments lower that metal by about 40 meV per Sc atom), ferromagnetic fcc Co (lower in r²SCAN than its usual form) and fcc Cu.", "Our list of phases has no other structure of this formula, so none was compared.", "r²SCAN puts the magnetic metals Cr, Fe and Co too low in energy beside many of their compounds, so one that has been made can seem unstable, most of all where that element is among its competing phases. In our tests, the formation energies of CoSb, Co₂P, Zr₂Co, HfCo₂, FeGe, FeSi and Cr₃Si lay about 0.1 to 0.2 eV per atom above measured ones, but those of Pt's alloys with Cr or Fe (CrPt₃, FePt, FePt₃ and Fe₃Pt) lay about as far below.", "r²SCAN can give a metal moments that are too large, or that the real one lacks, and can choose the wrong order."], "structure": {"cell": {"a": 4.868, "b": 4.815, "c": 7.264}, "sites": [["Sc", "4e", 0, 0.25, 0.6274], ["Co", "4a", 0, 0, 0], ["Cu", "4c", 0.25, 0.25, 0.25]], "relaxed_in": "r²SCAN", "before_relaxation": {"source": "a calculated one from the Alexandria database", "space_group": "Imma", "cell": {"a": 4.889, "b": 4.932, "c": 7.106}, "sites": [["Sc", "4e", 0, 0.25, 0.6285], ["Co", "4a", 0, 0, 0], ["Cu", "4c", 0.25, 0.25, 0.25]]}}, "values": {"formation_energy_eV_per_atom": -0.219, "energy_above_hull_meV_per_atom": 43, "cohesive_energy_eV_per_atom": 4.43, "band_gap_eV": 0.0, "states_at_fermi_level_per_eV_per_atom": 0.48, "unenhanced_sommerfeld_coefficient_mJ_per_K2_per_mol_of_atoms": 1.14, "density_g_per_cm3": 6.53, "volume_Å3_per_atom": 14.19, "magnetic_order": "ferromagnetic", "kind_of_order_is_decided_in_this_method": true, "net_moment_μB_per_formula_unit": 0.87, "dimensions_of_bonding": 3, "is_polar": false, "nearest_neighbours_Å": {"Co–Co": 2.41, "Cu–Cu": 2.43, "Sc–Cu": 2.84}, "neighbours": {"Sc": "6 Cu (4 at 2.84 and 2 at 3.00 Å), 6 Co (4 at 2.87 and 2 at 2.96 Å) and 4 Sc (2 at 3.02 and 2 at 3.04 Å)", "Co": "2 Co at 2.41 Å, 4 Cu at 2.50 Å and 6 Sc (4 at 2.87 and 2 at 2.96 Å) [icosahedron]", "Cu": "2 Cu at 2.43 Å, 4 Co at 2.50 Å and 6 Sc (4 at 2.84 and 2 at 3.00 Å) [icosahedron]"}, "lowest_mixture_of_other_formulas": [{"formula": "ScCo2", "space_group": "Fd-3m", "share_of_atoms": 0.385, "formation_energy_eV_per_atom": -0.275, "structure_is_from": "the Materials Project"}, {"formula": "Sc2CoCu2", "space_group": "I4/mmm", "share_of_atoms": 0.385, "formation_energy_eV_per_atom": -0.274, "structure_is_by_analogy": true}, {"formula": "Sc2Cu7", "space_group": "C2/m", "share_of_atoms": 0.231, "formation_energy_eV_per_atom": -0.219, "structure_is_from": "our own calculations"}], "energy_above_that_mixture_meV_per_atom": 43}, "run_times": {"relaxation_and_ground_state": ["The learned potential PET-OMat, first guess at the structure, which DFT may not use (6 atoms): 10 s on 4 vCPUs (AMD EPYC).", "r²SCAN single point, 6 runs (6 atoms): from 11 s (8×8×8 k-mesh, light settings) to 33 s (10×10×10 k-mesh, spin-polarised) on 4 vCPUs (AMD EPYC), summing to 2.2 min.", "r²SCAN single point, 8 runs (spin-polarised): from 12 s (12 atoms, 256 k-points, light settings) to 81 s (24 atoms, 256 k-points) on 16 vCPUs (AMD EPYC), summing to 4.0 min.", "r²SCAN relaxation, 5 runs (spin-polarised): from 17 s (6 atoms, 8×8×8 k-mesh, 6 steps) to 55 s (24 atoms, 108 k-points, 6 steps) on 16 vCPUs (AMD EPYC), summing to 2.2 min.", "r²SCAN single point (6 atoms, 8×8×8 k-mesh, spin-polarised, light settings): 97 s on 4 vCPUs (AMD EPYC).", "r²SCAN single point, 2 runs (12 atoms, 256 k-points, spin-polarised, light settings): 15 to 18 s each on 16 vCPUs (AMD EPYC).", "r²SCAN relaxation, with its SCF unconverged (6 atoms, 432 k-points, spin-polarised): 81 s on 16 vCPUs (AMD EPYC).", "r²SCAN relaxation (6 atoms, 432 k-points, spin-polarised, 5 steps): 3.7 min on 16 vCPUs (AMD EPYC).", "r²SCAN single point with band energies (6 atoms, 1,024 k-points, bands at 369 k-points, spin-polarised): 21 s on 16 vCPUs (AMD EPYC).", "Together these used 3.5 vCPU-hours."]}}